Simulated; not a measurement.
{"formula": "EuZnGeS4", "space_group": "Fddd", "property": "the band gap in the modified Becke–Johnson potential, a semilocal stand-in for a hybrid", "method": {"name": "the mBJ potential, starting from the crystal as relaxed in r²SCAN", "program": "VASP 6.6.1", "in_general": "Tran and Blaha's potential (2009) is made for gaps. It is self-consistent on the ground state's structure and magnetic order, without spin–orbit coupling. In our tests against measured gaps, it erred by 0.2 eV without bias for 29 common s–p semiconductors, where r²SCAN was 0.55 too low. mBJ averaged 0.7 too low for wide-gap insulators, 0.4 for empty d shells and 1.3 for copper(I). Open d shells can be far off. VASP gives the potential and its levels, and our own scripts find the band edges.", "caveats": ["The ground state's runs didn't search the filling of the open d or f shell, so a state of lower energy, perhaps with a gap, may have been missed.", "Its measured Zn–S and Ge–S bonds are about equally long, so Zn and Ge are probably mixed in the real crystal. Here they are ordered."]}, "structure": {"origin_choice": 2, "cell": {"a": 12.191, "b": 20.428, "c": 20.531}, "sites": [["Eu", "8a", 0.125, 0.125, 0.125], ["Eu", "8b", 0.125, 0.125, 0.625], ["Eu", "16g", 0.125, 0.125, 0.3695], ["Zn", "32h", 0.0873, 0.2958, 0.2467], ["Ge", "32h", 0.1304, 0.2598, 0.7526], ["S", "32h", 0.0086, -0.0012, 0.9115], ["S", "32h", 0.0053, 0.2505, 0.6684], ["S", "32h", 0.0094, 0.344, 0.4998], ["S", "32h", 0.0176, 0.0795, 0.751]], "relaxed_in": "r²SCAN", "starting_structure": "a measured one from the Crystallography Open Database"}, "values": {"band_gap_in_mBJ_in_eV": null, "excess_of_the_least_direct_gap_over_the_band_gap_in_mBJ_in_eV": null}, "notes_on_the_results": {"notes": ["Band gap in mBJ, by VASP, on the structure and in the magnetic order that r²SCAN gave: not settled, since the electrons did not reach self-consistency. VASP's last run ended with a residual of 12.8 in the density, where under 0.02 is needed."]}, "run_times": {"this_calculation": ["VASP, mBJ ground state and band-edge search, including its r²SCAN start, with its SCF unconverged (56 atoms, 3×3×3 k-mesh, spin-polarised): 8.6 h on 60 vCPUs (AMD EPYC)."]}}